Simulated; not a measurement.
{"formula": "ZnGa2O4", "space_group": "Imma", "property": "point defect", "of": {"defect": "O vacancy", "site": ["O", "8h", 0, 0.005, 0.2354]}, "method": {"name": "DD-RSH-CAM supercell at one k-point, with the atoms held where r²SCAN left them after a search in PBEsol, and corrected for its size", "program": "VASP 6.6.1, with our DFT code for the band gap and the permittivities, and pydefect 0.10.1 for the correction", "known_error": "Seven anion vacancies' levels were 0.2 eV from measured ones on average."}, "notes": ["The remaining notes are on the crystal's structure and ground state.", "The gap of an oxide of Zn, Cd, In or tetravalent Sn in r²SCAN is often half the real one."], "caution": "Some of these results are doubtful; see the notes after them.", "structure": {"cell": {"a": 5.811, "b": 5.934, "c": 8.328}, "sites": [["Zn", "4c", 0.25, 0.25, 0.25], ["Ga", "4a", 0, 0, 0], ["Ga", "4e", 0, 0.25, 0.6347], ["O", "8h", 0, 0.005, 0.2354], ["O", "8i", 0.2352, 0.25, 0.9979]], "relaxed_in": "r²SCAN", "starting_structure": "a guess, made by putting other elements into another crystal's structure, and relaxing or resizing it with learned potentials"}, "values": {"host_band_gap_eV": 4.87, "stable_charges": [2, 1, 0], "further_charges_may_be_stable": true, "transition_levels": [{"charges": "+2/+1", "above_valence_band_eV": 3.38, "below_conduction_band_eV": 1.49}, {"charges": "+1/0", "above_valence_band_eV": 3.42, "below_conduction_band_eV": 1.45}]}, "ground_state": {"method": "r²SCAN", "program": "our DFT code", "energy_above_hull_meV_per_atom": 57, "magnetic_order": "none"}, "notes_on_the_results": {"notes": ["Charges from +2 to 0 were calculated, in a supercell of 84 atoms whose images lie 10.2 Å apart. There, at one mean-value k-point, away from Γ, VASP relaxed eight defect structures with PBEsol, and then, with r²SCAN, the best at each charge that the defect held. A relaxation stops, often at its first step in the second functional, once it is predicted to gain under 4 meV more in the first or 8 meV in the second, and that gain is counted. One that runs out of steps may have up to 50 meV left. The size correction (after Kumagai and Oba) uses a static permittivity of 10.8 to 11.9 by axis. Of two sites it is on the one that is lowest at a charge of +2, by 0.26 eV in PBEsol. Its other charges were started only there, and on another site its levels may differ.", "VASP then ran DD-RSH-CAM on three of the defect's structures and on the perfect cell, with the atoms held. Those are the states that were stable in r²SCAN or might become so, and the hybrid hasn't tested any other charge. The valence-band top is the perfect cell's highest level, moved by r²SCAN's step from its k-point to the true top, and the gap of 4.9 eV is DD-RSH-CAM's by our DFT code. DD-RSH-CAM's share of exact exchange falls from 100% at short range to 25% at long range, which is the inverse of the crystal's electronic permittivity, and is half way between at 0.3 Å.", "As the Fermi level rises through the gap, the defect's charge goes from +2 to +1, then 0. (+2/+1) lies 3.38 eV above the valence-band top and 1.49 eV below the conduction-band bottom. (+1/0) lies 3.42 eV above the valence-band top and 1.45 eV below the conduction-band bottom. No negative state was found to be stable in the gap.", "Counting from the valence-band top, the study from r²SCAN's energies, in HSE06's gap of 3.4 eV, has (+2/+1) at 2.10 eV; (+1/0) at 2.20 eV. That puts (+2/+1) 1.26 eV and (+1/0) 1.17 eV below HSE06's conduction-band bottom.", "At a charge of +2, its 2 nearest Ga (at first 1.86 to 1.96 Å away) move by 0.3 to 0.5 Å outwards, and its 2 nearest Zn (at first 2.06 Å away) move about 0.1 Å outwards. At a charge of +1, with one unpaired electron and 36% of the atoms' spin on one Ga, its 2 nearest Ga (at first 1.86 to 1.96 Å away) move about 0.1 Å outwards, and its 2 nearest Zn (at first 2.06 Å away) move about 0.05 Å outwards. At a charge of 0, its 2 nearest Ga (at first 1.86 to 1.96 Å away) move by up to 0.3 Å inwards, and its 2 nearest Zn (at first 2.06 Å away) move about 0.1 Å inwards.", "No run was made at a negative charge, since the search stops where PBEsol shows no level of the defect's own for more electrons, so such a state isn't ruled out.", "The charge +1 is stable by only 0.02 eV, which is within this method's error, so it may not be stable at all. In our tests on nine oxides of Zn, Cd or main-group metals, DD-RSH-CAM's gap was always wider than the measured one, by 0.7 eV on average. So this gap may be too wide, and levels may lie nearer one edge or both than is given.", "The remaining notes are on the crystal's structure and ground state.", "The crystal lies 57 meV per atom above another structure of this formula, one from the Materials Project in space group Fd-3m."]}, "run_times": {"this_property": ["Our DFT code, r²SCAN DFPT permittivity and Born charges with their ground state (14 atoms, 5×5×5 k-mesh, further k-points of its own for the field's response): 24 s on 16 vCPUs (AMD EPYC).", "Our DFT code, RPA@r²SCAN dielectric matrix at one q-point with its ground state (14 atoms, 4 k-points, 1,289 empty bands, 150 eV screening cutoff): 23 s on 16 vCPUs (AMD EPYC).", "Our DFT code, DD-RSH-CAM single point (14 atoms, 4×4×4 k-mesh): 33 s on 16 vCPUs (AMD EPYC).", "Our DFT code, DD-RSH-CAM's screened stand-in single point with band energies (14 atoms, 4×4×4 k-mesh, bands at 1 k-point): 41 s on 16 vCPUs (AMD EPYC).", "Our DFT code, r²SCAN single point (14 atoms, 4×4×4 k-mesh): 8 s on 4 vCPUs (AMD EPYC).", "Our DFT code, HSE06 single point (14 atoms, 4×4×4 k-mesh): 16 s on 16 vCPUs (AMD EPYC).", "Our DFT code, r²SCAN single point with band energies (14 atoms, 5×5×5 k-mesh, bands at 4 k-points): 12 s on 4 vCPUs (AMD EPYC).", "Our DFT code, r²SCAN DFPT Γ-point phonons, permittivity and Born charges with their ground state (14 atoms, 5×5×5 k-mesh, further k-points of its own for the field's response): 43 s on 16 vCPUs (AMD EPYC).", "pydefect, finite-size charge corrections, 9 runs: 2 to 3 s each on 4 vCPUs, summing to 22 s.", "Its runs, timed or not, include those on the perfect crystal, and the semilocal search for the defect's structures."]}}